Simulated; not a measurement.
{"formula": "ScZr2Rh3", "space_group": "P4/mmm", "property": "relaxed structure and formation energy", "method": {"name": "r²SCAN", "program": "dft", "known_error": "On alloys and other crystals with few anions or none in our tests, it missed measured formation enthalpies by 0.05 eV per atom and volumes by 1.5% on average. Its competing phases and elements may have used any of our builds. Put on one zero, their energies agreed within 0.13 meV per atom in nine of ten, but about one magnetic run in fifty ended in another state."}, "notes": ["A learned potential took the relaxation's first steps, and DFT finished it. No distortion of lower symmetry was looked for, except any that an order of spins or orbitals brings, so the crystal may be unstable against one.", "The hull is built from a list of measured and predicted phases of these elements, in the same method. Most of those were relaxed by a learned potential and then loosely by DFT, which in a few left the potential's cell as it was.", "In our tests the cohesive energies of 22 transition metals missed by 0.4 eV per atom on average, and a compound carries its elements' errors in proportion.", "The states at the Fermi level are averaged over about 0.1 eV.", "A label such as Rh1 counts that element's sites, in the structure's order.", "The formation energy is relative to hcp Sc (ferromagnetic in r²SCAN, unlike the real metal; the moments lower that metal by about 40 meV per Sc atom), ω-Zr (lower in r²SCAN than its usual form) and fcc Rh.", "Our list of phases has no other structure of this formula, so none was compared."], "values": {"formation_energy_eV_per_atom": -0.889, "energy_above_hull_meV_per_atom": 50, "cohesive_energy_eV_per_atom": 6.18, "band_gap_eV": 0.0, "states_at_fermi_level_per_eV_per_atom": 0.81, "unenhanced_sommerfeld_coefficient_mJ_per_K2_per_mol_of_atoms": 1.91, "density_g_per_cm3": 8.56, "volume_Å3_per_atom": 17.33, "magnetic_order": "none", "dimensions_of_bonding": 3, "is_polar": false, "nearest_neighbours_Å": {"Zr–Rh": 2.81, "Sc–Rh": 2.82}, "neighbours": {"Sc": "8 Rh at 2.82 Å, 4 Sc at 3.23 Å and 2 Zr at 3.30 Å", "Zr": "8 Rh (4 at 2.81 and 4 at 2.84 Å), 5 Zr (4 at 3.23 and 1 at 3.38 Å) and 1 Sc at 3.30 Å", "Rh1": "8 Zr at 2.84 Å and 4 Rh at 3.23 Å", "Rh2": "4 Zr at 2.81 Å, 4 Sc at 2.82 Å and 6 Rh (4 at 3.23, 1 at 3.31 and 1 at 3.34 Å)"}, "lowest_mixture_of_other_formulas": [{"formula": "ZrRh", "space_group": "Pnma", "share_of_atoms": 0.667, "formation_energy_eV_per_atom": -0.871, "structure_is_from": "the Materials Project"}, {"formula": "ScRh", "space_group": "Pm-3m", "share_of_atoms": 0.333, "formation_energy_eV_per_atom": -1.075, "structure_is_from": "the Materials Project"}], "energy_above_that_mixture_meV_per_atom": 50}, "structure": {"cell": {"a": 3.226, "c": 9.99}, "sites": [["Sc", "1a", 0, 0, 0], ["Zr", "2g", 0, 0, 0.3306], ["Rh", "1d", 0.5, 0.5, 0.5], ["Rh", "2h", 0.5, 0.5, 0.1659]], "relaxed_in": "r²SCAN", "before_relaxation": {"source": "a calculated one from the Alexandria database", "space_group": "P4/mmm", "cell": {"a": 3.322, "c": 9.592}, "sites": [["Sc", "1a", 0, 0, 0], ["Zr", "2g", 0, 0, 0.3305], ["Rh", "1d", 0.5, 0.5, 0.5], ["Rh", "2h", 0.5, 0.5, 0.1662]]}}, "notes_on_the_results": {"notes": ["No lower state came from starting with parallel or opposed spins."]}, "run_times": {"relaxation_and_ground_state": ["The learned potential PET-MAD, first guess at the structure, which DFT may not use (6 atoms): 11 s on 4 vCPUs (Intel Xeon).", "r²SCAN single point, 14 runs: from 5 s (6 atoms, 324 k-points, light settings) to 32 s (12 atoms, 200 k-points, spin-polarised, light settings) on 4 vCPUs (AMD EPYC), summing to 3.3 min.", "r²SCAN relaxation (6 atoms, 384 k-points, 6 steps): 16 s on 4 vCPUs (AMD EPYC).", "r²SCAN single point with band energies (6 atoms, 432 k-points, bands at 207 k-points): 15 s on 4 vCPUs (AMD EPYC).", "Together these used 16 vCPU-minutes."]}}